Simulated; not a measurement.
{"subject": "Diffusion of one Ag adatom on bare MgO(100)", "series": ["Adatoms on bare MgO(100), in which the adatom changes", "Ag adatoms on bare faces of compounds and semiconductors, in which the substrate changes"], "substrate": "The cell has Mg₄₈O₄₈ and one adatom, in 11.87 × 11.87 Å at 90°, and is 19.7 Å high. The slab was cut from the bulk crystal, with 3 planes, of which the lowest is held. Its back is bare. Its lattice constants are r²SCAN+rVV10's. The clean slab was relaxed in each semilocal method, also from one random shake, which found nothing lower by over 0.02 eV.", "method": {"r²SCAN+rVV10": "Plane-wave PAW in the DFT code, with a cutoff of 570 eV (the middle of a smooth one), 2 × 2 k-points shifted off Γ, Gaussian smearing of 0.01 eV extrapolated to zero, and a dipole correction. Spin is collinear, with a free moment. Each site and saddle is converged to 0.03 eV/Å on DFT's own forces, and each saddle's DFT curvature along its path is negative or nearly zero, unless a doubt says otherwise. Forces had an SCF tolerance of 1e-6 eV an atom, which is looser than the default. Each energy had the default, and the program's search for lower electronic states.", "rev-vdW-DF2": "Converged in the same way in the same cell, with a cutoff of 510 eV. Its points began at r²SCAN+rVV10's, and it had no search of its own for other sites or paths.", "PBEsol": "Converged in the same way in the same cell, with a cutoff of 510 eV. Its points began at r²SCAN+rVV10's, and it had no search of its own for other sites or paths.", "HSE06+D3(BJ)": "Single points on r²SCAN+rVV10's structures, at 510 eV, with the search for lower electronic states. D3 has its published weights, under which its coefficients can jump along a path, so the barriers are HSE06's without it. Only each route's highest saddle was repeated.", "search": "The learned potential PET-MAD-S v1.6.0 and then PET-OMat-S v1.0.0, corrected to this case's 12 r²SCAN+rVV10 points, proposed the structures. From 6 unlike places it found 1 site and traced 1 path between sites. Exchange with the surface's atoms isn't covered. Every energy here is DFT's, but which sites a saddle joins, and the stability of each point in other directions, rest on that corrected potential. Routes that stop at a minimum beneath the surface weren't sought.", "left_out": "The energies have no zero-point or thermal part, and no spin–orbit coupling. The cell is neutral, and the surface has no defects but those named."}, "known_errors": ["Against 87 measured barriers on flat faces, mostly of metals, r²SCAN+rVV10's median error is 26% (0.08 eV), more often too high than too low, which misses our mark of 20%. Between cases that share an adatom or a substrate and differ by over 0.1 eV, it has the right order in 169 of 186 pairs, with a mean error of 47% of the mean difference. The measurements have errors too, and those of different laboratories sometimes differ severalfold. Only 9 of them aren't on metals (Ge(001), Si(001), TiO2(110), graphene), and there the median error is 31% (0.09 eV), or 26% in PBEsol.", "Against 26 measured adsorption energies of metal atoms, nearly all on metals, r²SCAN+rVV10's median error is 26% (0.53 eV; always guessing the measured median gives 15%), and it binds too strongly in 21. That misses our mark of 10%.", "A harder search from other starts, begun on another potential, was made for 19 random cases of this sort (4 slower ones, on the less symmetric faces above all, had not ended, and may do worse). It changed 1 of 18 barriers by over 0.03 eV (+0.12 eV), and 3 more had a value in only one of the searches. Rearranged structures are only met by chance, and it met one over 0.1 eV below the usual search's lowest in 4 of those cases. In one its lowest site was 0.1 eV (3%) lower.", "Thicker or wider slabs of this sort weren't tried with an adatom."], "meanings": "An adsorption energy is from the clean slab and the free atom, and is negative where the atom binds. A barrier for hopping is the highest saddle on the lowest route that was found from the adatom's lowest site to a copy of it, less that site's energy. A structure counts as rearranged, and not as a site, if an atom of the slab has left its place, or if the adatom lies over 2 Å below where it would touch the slab from above (by covalent radii).", "energies_eV": {"barrier for hopping, in the easiest direction": {"r²SCAN+rVV10": 0.157, "rev-vdW-DF2": 0.122, "PBEsol": 0.149, "HSE06": 0.138}, "adsorption energy": {"r²SCAN+rVV10": -0.753, "rev-vdW-DF2": -0.57, "PBEsol": -0.629, "HSE06+D3(BJ)": -0.703}}, "agreement_between_methods": ["The barrier for hopping spans 0.035 eV among these 4 methods, or 25% of their mean size.", "The adsorption energy spans 0.183 eV among these 4 methods, or 28% of their mean size.", "They agree on the sign of each energy that more than one of them gives."], "rates_per_second": {"about": "At 25, 100, 250 and 400 °C, for crossing one copy of that saddle from the site that its barrier counts from, by transition-state theory with no tunnelling or recrossing. Every method takes r²SCAN+rVV10's prefactors, which treat the adatom alone, on a held slab, as a quantum harmonic oscillator. The prefactors haven't been checked against measurements, and an error of 0.1 eV in a barrier changes a rate 49-fold at 25 °C and 5.6-fold at 400 °C.", "hopping, in the easiest direction": {"prefactor": "6.2e11, 6.2e11, 6.2e11, 6.2e11 (from vibrations of 0.7, 0.7 and 2.9 THz at the site, and 1.2 and 2.1 THz across the saddle)", "note": "The barrier is under 3 kT from 250 °C in rev-vdW-DF2, and from 400 °C in r²SCAN+rVV10, PBEsol and HSE06. The motion is then no longer by separate hops, and the rate is only a scale.", "r²SCAN+rVV10": "1.4e9, 4.7e9, 1.9e10, 4.1e10", "rev-vdW-DF2": "5.3e9, 1.4e10, 4.1e10, 7.5e10", "PBEsol": "1.9e9, 6.0e9, 2.3e10, 4.7e10", "HSE06": "2.9e9, 8.4e9, 2.9e10, 5.7e10", "fastest_over_slowest": "3.9, 3, 2.2, 1.8"}}, "routes_in_r²SCAN+rVV10": {"barrier for hopping, in the easiest direction": "Routes of this height span the whole plane. On the corrected potential one of them has 1 move, of 3.0 Å, and advances by (3.0, 0.0) Å."}, "sites_and_saddles_in_r²SCAN+rVV10": {"lowest site": {"nearest_neighbours_A": "1 O at 2.31, 4 Mg at 3.18", "height_over_the_clean_slab's_outermost_atom_A": 2.33, "most_displaced_atom_of_the_slab": "Mg, by 0.04 Å", "adatom's_Bader_charge_e": -0.14, "adatom's_Hirshfeld_moment_muB": 0.73, "cell's_moment_muB": 1.0, "highest_filled_and_lowest_empty_level_at_the_sampled_k_points_from_the_vacuum_eV": {"r²SCAN+rVV10": [-4.21, -3.02], "HSE06+D3(BJ)": [-4.18, -2.67]}, "atoms_around_the_adatom_A": "Ag 0.00 0.00 0.00; O 0.00 0.00 -2.31; Mg 1.51 1.50 -2.36; Mg -1.51 1.50 -2.36; Mg 1.51 -1.51 -2.36; Mg -1.51 -1.51 -2.36; O 0.00 2.96 -2.33; O 2.97 0.00 -2.33; O -2.97 0.00 -2.33; O 0.00 -2.97 -2.33"}, "saddle of the hop": {"energy_over_the_lowest_site_eV": 0.157, "nearest_neighbours_A": "1 O at 2.77, 1 O at 2.78, 2 Mg at 2.85", "height_over_the_clean_slab's_outermost_atom_A": 2.36, "most_displaced_atom_of_the_slab": "Mg, by 0.04 Å", "adatom's_Bader_charge_e": -0.11, "adatom's_Hirshfeld_moment_muB": 0.73, "cell's_moment_muB": 1.0, "highest_filled_and_lowest_empty_level_at_the_sampled_k_points_from_the_vacuum_eV": {"r²SCAN+rVV10": [-4.28, -3.16], "HSE06+D3(BJ)": [-4.26, -2.81]}, "adatom's_rough_share_of_the_motion_along_the_path": 0.98, "atoms_around_the_adatom_A": "Ag 0.00 0.00 0.00; O -1.47 0.00 -2.35; O 1.49 0.00 -2.35; Mg 0.01 -1.52 -2.41; Mg 0.01 1.52 -2.41; O -1.48 -2.97 -2.37; O 1.49 -2.97 -2.37; O -1.48 2.98 -2.37; O 1.49 2.98 -2.37; Mg -2.97 -1.49 -2.39; Mg -2.97 1.49 -2.39; Mg 2.98 -1.49 -2.39; Mg 2.98 1.49 -2.39"}}, "clean_surface": {"band_edges_on_a_Γ_centred_2x2_mesh_from_the_vacuum_eV": {"r²SCAN+rVV10": [-5.46, -1.36], "HSE06+D3(BJ)": [-6.11, -1.22]}, "the_same_at_the_k_points_of_the_adatom's_runs,_which_can_miss_the_edges": {"r²SCAN+rVV10": [-5.54, -1.15], "HSE06+D3(BJ)": [-6.19, -1.01]}}, "free_atom": {"moment_muB": {"r²SCAN+rVV10": 1.0, "rev-vdW-DF2": 1.0, "PBEsol": 1.0, "HSE06+D3(BJ)": 1.0}}, "run_times": ["r²SCAN+rVV10 relaxation of a clean slab (96 atoms): 101 s on 16 vCPUs (AMD EPYC).", "search for sites and paths on the learned potential PET-MAD-S v1.6.0 (97 atoms): 63 s on 8 vCPUs (AMD EPYC).", "r²SCAN+rVV10 single points that steer the search in the DFT code, 3 runs (97 atoms): 93 to 295 s each on 16 vCPUs (AMD EPYC, Intel Xeon).", "search for sites and paths on the learned potential PET-OMat-S v1.0.0, corrected to the DFT points so far, 2 runs (97 atoms): 196 to 238 s each on 8 vCPUs (AMD EPYC).", "r²SCAN+rVV10 points that settle a minimum, and its search for lower states, in the DFT code (97 atoms): 427 s on 16 vCPUs (AMD EPYC).", "r²SCAN+rVV10 points that settle a saddle, and its search for lower states, in the DFT code (97 atoms): 557 s on 16 vCPUs (AMD EPYC).", "r²SCAN+rVV10 single point of a clean slab, with the search for lower states, in the DFT code (96 atoms): 78 s on 16 vCPUs (AMD EPYC).", "r²SCAN+rVV10 states of a free atom in the DFT code (1 atoms): 38 s on 8 vCPUs (AMD EPYC).", "r²SCAN+rVV10 single point of a clean slab, for its band edges, in the DFT code (96 atoms): 11 s on one H200.", "r²SCAN+rVV10 single points for the adatom's vibrations in the DFT code, 2 runs (97 atoms): 294 to 550 s each on 16 vCPUs (AMD EPYC, AMD EPYC 9755).", "rev-vdW-DF2 relaxation of a clean slab, 2 runs (96 atoms): 23 to 86 s each on 16 vCPUs (AMD EPYC).", "rev-vdW-DF2 single point of a clean slab, with the search for lower states, in the DFT code (96 atoms): 56 s on 16 vCPUs (AMD EPYC).", "rev-vdW-DF2 states of a free atom in the DFT code (1 atoms): 23 s on 8 vCPUs (AMD EPYC).", "rev-vdW-DF2 points that settle a minimum, and its search for lower states, in the DFT code (97 atoms): 213 s on 16 vCPUs (AMD EPYC).", "rev-vdW-DF2 points that settle a saddle, and its search for lower states, in the DFT code (97 atoms): 264 s on 16 vCPUs (Intel Xeon).", "PBEsol relaxation of a clean slab, 2 runs (96 atoms): 11 to 59 s each on 16 vCPUs (AMD EPYC).", "PBEsol single point of a clean slab, with the search for lower states, in the DFT code (96 atoms): 64 s on 16 vCPUs (AMD EPYC).", "PBEsol states of a free atom in the DFT code (1 atoms): 12 s on 8 vCPUs (AMD EPYC).", "PBEsol points that settle a minimum, and its search for lower states, in the DFT code (97 atoms): 139 s on 16 vCPUs (AMD EPYC).", "PBEsol points that settle a saddle, and its search for lower states, in the DFT code (97 atoms): 233 s on 16 vCPUs (Intel Xeon).", "HSE06+D3(BJ) single point of a clean slab, with the search for lower states, in the DFT code (96 atoms): 37 s on one H200.", "HSE06+D3(BJ) states of a free atom in the DFT code (1 atoms): 24 s on 8 vCPUs (AMD EPYC).", "HSE06+D3(BJ) single point of a clean slab, for its band edges, in the DFT code (96 atoms): 11 s on one H200.", "HSE06+D3(BJ) single points, with the search for lower states, in the DFT code (97 atoms): 88 s on one H100."]}